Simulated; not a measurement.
{"formula": "Cs2HBr", "space_group": "R3m", "property": "refractive index and optical absorption", "method": {"name": "r²SCAN+rVV10 by independent particles, moved to HSE06's gap, without excitons, local fields, phonons or spin–orbit coupling", "program": "dft", "known_error": "In our tests on 54 crystals with direct gaps over 1.2 eV, it missed the refractive index measured below the gap by 3% on average, while Abbe numbers were about a quarter too high, and absorption near the edge was often only half the measured."}, "notes": ["The onsets share the error of HSE06's gap. In our tests on 150 semiconductors to which it gave 1 to 4 eV, HSE06 missed the measured gap by 0.3 eV on average, and was up to about 1 eV too narrow in ionic ones.", "Coordinates of k are in the reciprocal axes of the conventional cell.", "The remaining notes are on the crystal's structure and ground state.", "The gap in r²SCAN+rVV10 is typically 20 to 30% too narrow, by our tests."], "caution": "The crystal's structure or ground state is in some doubt; see the notes after the results.", "values": {"refractive_index_at_long_wavelengths": 1.66, "electronic_permittivity": 2.77, "refractive_index_at_589_nm": 1.7, "refractive_index_at_589_nm_by_polarisation": {"across c": 1.69, "along c": 1.71}, "birefringence_at_long_wavelengths": 0.015, "birefringence_at_589_nm": 0.018, "abbe_number": 26, "onset_of_direct_absorption_at_1_per_μm_eV": 4.07, "onset_above_band_gap_eV": 0.11, "onset_of_direct_absorption_at_10_per_μm_eV": 4.75, "direct_absorption_at_589_nm_per_μm": 0, "efficiency_of_an_ideal_solar_cell_0.5_μm_thick_by_direct_absorption_percent": 0.0}, "structure": {"cell": {"a": 4.655, "c": 24.571}, "sites": [["Cs", "3a", 0, 0, 0], ["Cs", "3a", 0, 0, 0.1902], ["H", "3a", 0, 0, 0.5949], ["Br", "3a", 0, 0, 0.762]], "relaxed_in": "r²SCAN+rVV10", "starting_structure": "a calculated one from the Alexandria database"}, "ground_state": {"method": "r²SCAN+rVV10", "program": "dft", "energy_above_hull_meV_per_atom": 51, "magnetic_order": "none"}, "notes_on_the_results": {"notes": ["Every transition is moved up by 0.71 eV, which makes the least direct gap 4.02 eV, as in HSE06. The band gap in HSE06 is 3.97 eV, and without phonons nothing is absorbed between the two.", "The transition across r²SCAN+rVV10's least direct gap, at the zone-boundary point k = (0, 0, 1.5), is allowed: its Kane energy 2|p|²/m is 1.35 eV, as a mean over polarisations (0.00 across c and 4.0 along c).", "Some polarisation reaches 1 per μm at 4.03 eV, and at 4.68 eV all of them do, a spread of 0.66 eV. By axis, it is first reached at 4.68 eV across c and 4.03 eV along c.", "Up to 11 eV, the mean ε₂, smoothed by 0.1 eV, has peaks of 2.2 at 5.0 eV, 3.5 at 7.1 eV, 3.0 at 8.8 eV and 1.9 at 9.7 eV.", "The remaining notes are on the crystal's structure and ground state.", "Another structure of this formula, one from Alexandria in space group R-3m, lies 11 meV per atom below the crystal."]}, "run_times": {"this_property": ["HSE06 single point with band energies (4 atoms, 32 k-points, bands at 1 k-point): 5 s on 16 vCPUs (AMD EPYC).", "r²SCAN+rVV10 single point with independent-particle optics (4 atoms, 108 k-points, 40 bands, k·p interpolation between the k-points): 19 s on 4 vCPUs (Intel Xeon).", "r²SCAN+rVV10 single point with independent-particle optics (4 atoms, 108 k-points, 1 k-point for the optics, 11 empty bands): 18 s on 4 vCPUs (Intel Xeon).", "Together these used 3.8 vCPU-minutes."]}}